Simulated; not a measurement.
{"material": "amorphous P₂Si₂O₉ on Ge₇Sn", "family": "amorphous insulators on silicon, germanium and other cubic channels", "design": {"channel": "Ge7Sn", "host": "Si", "guest": "P", "share": 0.5, "nitrogen": 0}, "what": "band alignment of amorphous P₂Si₂O₉ and Ge₇Sn(001), as the mean of 10 stacks", "method": "A stack is periodic, with two abrupt interfaces on Ge₇Sn(001), and has no native oxide, interlayer, hydrogen or fixed charge. The insulator has just enough extra anions to take the electrons of the faces' cut bonds. The channel is an unstrained, ordered cell of eight atoms, and not a random alloy. The insulator was melted and quenched between the faces by the learned potential PET-MAD, with every mass set to 25 u, under restraints that keep the channel whole, its back bonds free of anions, the anions apart and the film unpolarised. Then r²SCAN relaxed it for up to about eight steps at one k-point, with the channel's inner planes held, and lined up the two sides by the potentials at their atoms. The insulator's edges are medians over 6 cells of the glass alone, which PET-MAD quenched and r²SCAN relaxed. They are from PBE0 with 1/ε∞ of exact exchange, in one snapshot of PET-MAD's zero-point and 300 K vibrations. The channel's edges are HSE06's at r²SCAN's lattice, with the valence edge raised as spin–orbit coupling raises r²SCAN's. The code is our DFT code, but for the channel's lattice and spin–orbit shift and the glass's ε∞, which are VASP's. The optical permittivity is from r²SCAN in VASP.", "check_against_measurements": {"summary": "This method failed its check, against internal photoemission from one group on 12 channels and photoemission from seven groups on silicon. Between channels, a change in the insulator's conduction edge over the channel's valence edge was 0.68 eV off (root mean square), where 0.5 was allowed and predicting no change gives 0.70. A change of insulator was 0.69 eV off for electrons, against 0.64, and 0.87 for holes, against 0.92. Without silica, both were about twice as far off as predicting no change. Against internal photoemission, the conduction edges of insulators other than silica lay 0.5 eV too low on silicon, on average, and 0.5 eV too high on germanium. Barriers for holes were 0.7 eV too high on average, and Al₂O₃'s and HfO₂'s on silicon 0.9 to 2.3 eV too high. Nine of the alloy channels weren't compared, SiGe among them. The channel's gap, which the barrier for electrons subtracts, is unchecked, as are the density, the permittivity and the bonds.", "properties": {}}, "caveats": ["The potential feels no long-range field, and it sets where the ions near the interface end up, and so the interface's dipole. Melting eight pairs again in r²SCAN moved their mean barriers by up to 0.7 eV, and the standard errors leave that out.", "A stack has a gap if r²SCAN gives it over 0.3 eV at its one k-point. The others are averaged in, and the mean is unsound if they are the majority.", "By our own rule, a cell is partly crystallised if its cations' strongest Bragg peak is over half a perfect crystal's. Glassy ones have 0.15 to 0.4 of it, and some lie between.", "The hybrid's gaps of these glasses can miss those of real films by about 2 eV either way. Silica's is 9.9 eV against a measured 8.9 (Afanas'ev and Stesmans, 2000)."], "caution": "Some of these results are doubtful; see the notes after them.", "percent_of_stacks_with_a_gap": 40.0, "channel_gap_ev": 0.019, "values": {"electron_barrier_ev": null, "hole_barrier_ev": null, "insulator_gap_ev": 9.204, "density_g_cm3": 2.057, "optical_permittivity": 2.039}, "standard_errors_of_sampling": {"electron_barrier_ev": 0.293, "hole_barrier_ev": 0.326, "insulator_gap_ev": 0.155, "density_g_cm3": 0.054, "optical_permittivity": 0.03}, "standard_deviation_between_stacks_ev": 0.919, "with_the_glass_edges_from": {"r2scan": {"electron_barrier_ev": null, "hole_barrier_ev": null}, "hse06": {"electron_barrier_ev": null, "hole_barrier_ev": null}, "dielectric_dependent_pbe0_at_rest": {"electron_barrier_ev": null, "hole_barrier_ev": null}}, "partly_crystallised_but_counted_with_the_rest": {"stacks": "0 of 10", "cells_of_the_glass": "0 of 6"}, "definitions": "The barrier for holes is the channel's valence edge less the insulator's, and that for electrons is the insulator's conduction edge less the channel's. By our own rule, the glass's valence edge passes over one filled level for every 20 anions, which in oxides usually puts it 0.2 to 0.7 eV under the highest, and with nitrogen can put it further. Its conduction edge passes over up to as many empty levels that are spread over fewer than ten atoms.", "notes_on_the_results": {"caveats": ["The channel has next to no gap in this calculation, and any that the real one has would lower the barrier for electrons."], "why_null": "Most of this design's stacks have no gap, so charge can cross their interfaces and pin the line-up. The mean barriers are left null, as are those of each stack with no gap."}, "run_times": ["r²SCAN and HSE06 on the channel's crystal in our DFT code (8 atoms): 55 s on 16 vCPUs (Intel Xeon).", "melt, quench and vibrations of the glass with PET-MAD, 6 runs (117 atoms): 1,514 to 3,008 s each on 4 vCPUs (AMD EPYC, Intel Xeon).", "r²SCAN relaxation of the glass in our DFT code, 6 runs (117 atoms): 183 to 1,057 s each on 16 vCPUs (AMD EPYC).", "levels of the glass in our DFT code, once with HSE06 and twice with dielectric-dependent PBE0, 6 runs (117 atoms): 254 to 480 s each on 16 vCPUs (AMD EPYC).", "melt and quench of the insulator on the channel with PET-MAD, 10 runs (247 atoms): 591 to 1,438 s each on 16 vCPUs (AMD EPYC, Intel Xeon).", "r²SCAN relaxation of the stack in our DFT code, 10 runs (247 atoms): 266 to 717 s each on 16 vCPUs (AMD EPYC, Intel Xeon)."]}